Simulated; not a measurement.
{"material": "amorphous Lu₀.₇Ga₀.₃O₁.₀₉N₀.₂₇ on Si", "family": "amorphous insulators on silicon, germanium and other cubic channels", "design": {"channel": "Si", "host": "Lu", "guest": "Ga", "share": 0.3, "nitrogen": 0.2}, "what": "one periodic stack of amorphous Lu₀.₇Ga₀.₃O₁.₀₉N₀.₂₇ and Si(001), with two interfaces", "formula": "Ga15Lu35N16O67Si88", "method": "A stack is periodic, with two abrupt interfaces on Si(001), and has no native oxide, interlayer, hydrogen or fixed charge. The insulator has just enough extra anions to take the electrons of the faces' cut bonds. The insulator was melted and quenched between the faces by the learned potential PET-MAD, with every mass set to 25 u, under restraints that keep the channel whole, its back bonds free of anions, the anions apart and the film unpolarised. Then r²SCAN relaxed it for up to about eight steps at one k-point, with the channel's inner planes held, and lined up the two sides by the potentials at their atoms. The insulator's edges are medians over 6 cells of the glass alone, which PET-MAD quenched and r²SCAN relaxed. They are from PBE0 with 1/ε∞ of exact exchange, in one snapshot of PET-MAD's zero-point and 300 K vibrations. The channel's edges are HSE06's at r²SCAN's lattice, with the valence edge raised as spin–orbit coupling raises r²SCAN's. The code is our DFT code, but for the channel's lattice and spin–orbit shift and the glass's ε∞, which are VASP's.", "check_against_measurements": {"summary": "This method failed its check, against internal photoemission from one group on 12 channels and photoemission from seven groups on silicon. Between channels, a change in the insulator's conduction edge over the channel's valence edge was 0.68 eV off (root mean square), where 0.5 was allowed and predicting no change gives 0.70. A change of insulator was 0.69 eV off for electrons, against 0.64, and 0.87 for holes, against 0.92. Without silica, both were about twice as far off as predicting no change. Against internal photoemission, the conduction edges of insulators other than silica lay 0.5 eV too low on silicon, on average, and 0.5 eV too high on germanium. Barriers for holes were 0.7 eV too high on average, and Al₂O₃'s and HfO₂'s on silicon 0.9 to 2.3 eV too high. Nine of the alloy channels weren't compared, SiGe among them. The channel's gap, which the barrier for electrons subtracts, is unchecked, as are the density, the permittivity and the bonds.", "properties": {}}, "caveats": ["The potential feels no long-range field, and it sets where the ions near the interface end up, and so the interface's dipole. Melting eight pairs again in r²SCAN moved their mean barriers by up to 0.7 eV, and the standard errors leave that out.", "A stack has a gap if r²SCAN gives it over 0.3 eV at its one k-point. The others are averaged in, and the mean is unsound if they are the majority.", "By our own rule, a cell is partly crystallised if its cations' strongest Bragg peak is over half a perfect crystal's. Glassy ones have 0.15 to 0.4 of it, and some lie between.", "The hybrid's gaps of these glasses can miss those of real films by about 2 eV either way. Silica's is 9.9 eV against a measured 8.9 (Afanas'ev and Stesmans, 2000)."], "against_photoemission": "This very pair wasn't compared. In the check's Lu₂O₃ on Si, the insulator's conduction edge over the channel's valence edge is 0.32 eV below one group's measured value, and the barrier for holes is 0.57 eV above what follows from that group's gap of the insulator. Nitrogen moves the valence edge, and this design may miss by another amount.", "this_stack": {"electron_barrier_ev": 0.886, "hole_barrier_ev": 2.177, "r2scan_gap_at_one_k_point_ev": 0.066}, "mean_of_all_stacks": {"electron_barrier_ev": 1.0, "hole_barrier_ev": 2.075, "percent_with_a_gap": 60.0}, "partly_crystallised": false, "strongest_bragg_peak_of_the_cations": 0.211, "mean_atom_of_the_channel_faces": {"bonds_to_insulator_anions": 2.0, "bonds_to_insulator_cations": 0.0, "bonds_along_the_face": 0.0, "share_with_under_four_bonds": 0.0}, "largest_force_left_ev_angstrom": 0.165, "quench_ps": 13.8, "structure_from_learned_potential": {"lattice_angstrom": [[10.88, 0.0, 0.0], [0.0, 10.88, 0.0], [0.0, 0.0, 31.004]], "sites_fractional": [["Si", 0.9735, 0.9783, 0.444], ["Si", 0.2652, 0.2513, 0.4369], ["Si", 0.9837, 0.4836, 0.4356], ["Si", 0.2731, 0.7681, 0.4417], ["Si", 0.4835, 0.9827, 0.4321], ["Si", 0.7787, 0.2848, 0.4418], ["Si", 0.4812, 0.4556, 0.4464], ["Si", 0.7822, 0.7518, 0.4337], ["Si", 0.1276, 0.3706, 0.3953], ["Si", 0.3749, 0.1227, 0.3898], ["Si", 0.1239, 0.8741, 0.3993], ["Si", 0.3777, 0.6139, 0.4018], ["Si", 0.6269, 0.373, 0.3965], ["Si", 0.8773, 0.1295, 0.3985], ["Si", 0.6306, 0.8662, 0.3951], ["Si", 0.8811, 0.6164, 0.3881], ["Si", 0.0016, 0.2471, 0.3517], ["Si", 0.2441, 0.9956, 0.3509], ["Si", 0.0049, 0.7527, 0.3506], ["Si", 0.2508, 0.5005, 0.3529], ["Si", 0.5033, 0.2515, 0.3503], ["Si", 0.751, 0.0028, 0.3527], ["Si", 0.4986, 0.7425, 0.3532], ["Si", 0.7444, 0.4976, 0.3498], ["Si", 0.125, 0.125, 0.307], ["Si", 0.375, 0.375, 0.307], ["Si", 0.125, 0.625, 0.307], ["Si", 0.375, 0.875, 0.307], ["Si", 0.625, 0.125, 0.307], ["Si", 0.875, 0.375, 0.307], ["Si", 0.625, 0.625, 0.307], ["Si", 0.875, 0.875, 0.307], ["Si", 0.0, 0.0, 0.2632], ["Si", 0.25, 0.25, 0.2632], ["Si", 0.0, 0.5, 0.2632], ["Si", 0.25, 0.75, 0.2632], ["Si", 0.5, 0.0, 0.2632], ["Si", 0.75, 0.25, 0.2632], ["Si", 0.5, 0.5, 0.2632], ["Si", 0.75, 0.75, 0.2632], ["Si", 0.125, 0.375, 0.2193], ["Si", 0.375, 0.125, 0.2193], ["Si", 0.125, 0.875, 0.2193], ["Si", 0.375, 0.625, 0.2193], ["Si", 0.625, 0.375, 0.2193], ["Si", 0.875, 0.125, 0.2193], ["Si", 0.625, 0.875, 0.2193], ["Si", 0.875, 0.625, 0.2193], ["Si", 0.0, 0.25, 0.1755], ["Si", 0.25, 0.0, 0.1755], ["Si", 0.0, 0.75, 0.1755], ["Si", 0.25, 0.5, 0.1755], ["Si", 0.5, 0.25, 0.1755], ["Si", 0.75, 0.0, 0.1755], ["Si", 0.5, 0.75, 0.1755], ["Si", 0.75, 0.5, 0.1755], ["Si", 0.125, 0.125, 0.1316], ["Si", 0.375, 0.375, 0.1316], ["Si", 0.125, 0.625, 0.1316], ["Si", 0.375, 0.875, 0.1316], ["Si", 0.625, 0.125, 0.1316], ["Si", 0.875, 0.375, 0.1316], ["Si", 0.625, 0.625, 0.1316], ["Si", 0.875, 0.875, 0.1316], ["Si", 0.0036, 0.9988, 0.0857], ["Si", 0.2441, 0.2541, 0.0856], ["Si", 0.9986, 0.5007, 0.0882], ["Si", 0.2476, 0.7544, 0.0873], ["Si", 0.5, 1.0, 0.088], ["Si", 0.7467, 0.2558, 0.0849], ["Si", 0.499, 0.5007, 0.0858], ["Si", 0.7551, 0.7427, 0.0874], ["Si", 0.1107, 0.3774, 0.0415], ["Si", 0.3796, 0.1337, 0.0442], ["Si", 0.1314, 0.8791, 0.0393], ["Si", 0.3687, 0.6265, 0.044], ["Si", 0.6261, 0.3911, 0.0371], ["Si", 0.8773, 0.1241, 0.0431], ["Si", 0.6246, 0.8625, 0.0464], ["Si", 0.8816, 0.6226, 0.0412], ["Si", 0.9605, 0.2736, 0.9957], ["Si", 0.29, 0.9868, 0.9992], ["Si", 0.0219, 0.7323, 0.9966], ["Si", 0.2235, 0.5227, 0.0005], ["Si", 0.5292, 0.2273, 0.9967], ["Si", 0.728, 0.0094, 0.005], ["Si", 0.4827, 0.7622, 0.9996], ["Si", 0.7807, 0.4925, 0.9896], ["O", 0.3905, 0.877, 0.987], ["N", 0.8387, 0.3537, 0.9753], ["O", 0.181, 0.9342, 0.5501], ["O", 0.2997, 0.4603, 0.9624], ["N", 0.9122, 0.907, 0.6261], ["O", 0.8395, 0.4374, 0.5851], ["O", 0.0372, 0.6135, 0.8721], ["Ga", 0.1676, 0.7681, 0.7785], ["Lu", 0.7327, 0.2342, 0.6829], ["N", 0.6734, 0.7584, 0.6563], ["Lu", 0.8528, 0.5499, 0.8733], ["O", 0.1469, 0.7202, 0.5965], ["Ga", 0.6785, 0.7051, 0.7177], ["O", 0.159, 0.9375, 0.6448], ["O", 0.8151, 0.9488, 0.7873], ["N", 0.8713, 0.3982, 0.4602], ["Ga", 0.3836, 0.0039, 0.8065], ["O", 0.0471, 0.4381, 0.5374], ["O", 0.9541, 0.787, 0.9536], ["Lu", 0.2527, 0.4565, 0.752], ["Lu", 0.9879, 0.4154, 0.683], ["Ga", 0.2476, 0.8623, 0.6008], ["Lu", 0.4913, 0.5931, 0.5493], ["Lu", 0.7658, 0.5786, 0.6256], ["O", 0.0359, 0.214, 0.9566], ["Lu", 0.0402, 0.763, 0.6566], ["O", 0.5101, 0.7074, 0.825], ["Lu", 0.7516, 0.1369, 0.8072], ["O", 0.7091, 0.2148, 0.4825], ["O", 0.6136, 0.8536, 0.8836], ["O", 0.3087, 0.549, 0.5616], ["O", 0.7755, 0.9095, 0.5385], ["O", 0.4525, 0.2717, 0.6361], ["O", 0.5295, 0.4667, 0.4961], ["Lu", 0.5712, 0.0401, 0.908], ["Lu", 0.4999, 0.0985, 0.6096], ["Ga", 0.2702, 0.2721, 0.8237], ["Lu", 0.7368, 0.7767, 0.934], ["Ga", 0.9026, 0.645, 0.7322], ["O", 0.2249, 0.7092, 0.6779], ["O", 0.2389, 0.8009, 0.8954], ["O", 0.1289, 0.4267, 0.6345], ["Lu", 0.5415, 0.9917, 0.7205], ["N", 0.3298, 0.8539, 0.7716], ["N", 0.5445, 0.5888, 0.7368], ["Lu", 0.0021, 0.3327, 0.589], ["Lu", 0.9902, 0.3046, 0.7742], ["N", 0.3898, 0.3658, 0.7952], ["Ga", 0.7516, 0.9126, 0.6466], ["N", 0.9305, 0.4802, 0.7482], ["N", 0.5241, 0.2311, 0.942], ["O", 0.3233, 0.4528, 0.6872], ["O", 0.6093, 0.831, 0.7547], ["Lu", 0.2671, 0.5728, 0.6301], ["Lu", 0.389, 0.9088, 0.5231], ["Ga", 0.0903, 0.0414, 0.8273], ["O", 0.4794, 0.5992, 0.6265], ["O", 0.9557, 0.6926, 0.5418], ["N", 0.5302, 0.0861, 0.7849], ["O", 0.32, 0.0935, 0.7025], ["Lu", 0.5393, 0.5028, 0.8295], ["N", 0.0289, 0.7706, 0.7344], ["O", 0.5941, 0.4338, 0.8895], ["O", 0.8125, 0.2422, 0.7461], ["Lu", 0.0458, 0.2323, 0.892], ["O", 0.9315, 0.6027, 0.6634], ["Lu", 0.0333, 0.8078, 0.8881], ["O", 0.5146, 0.0361, 0.4803], ["O", 0.2227, 0.6151, 0.7928], ["O", 0.2098, 0.1834, 0.4781], ["Lu", 0.268, 0.2724, 0.6601], ["O", 0.6514, 0.335, 0.8051], ["Ga", 0.5051, 0.7756, 0.638], ["O", 0.3771, 0.1124, 0.5483], ["Lu", 0.1959, 0.5265, 0.8541], ["Lu", 0.5121, 0.2124, 0.5104], ["Ga", 0.4632, 0.7297, 0.7663], ["O", 0.2393, 0.3143, 0.8815], ["O", 0.1368, 0.3829, 0.8102], ["O", 0.1248, 0.6271, 0.9817], ["O", 0.9158, 0.2495, 0.6544], ["O", 0.7309, 0.5819, 0.8178], ["O", 0.5743, 0.3042, 0.7211], ["Lu", 0.2612, 0.8917, 0.7022], ["Lu", 0.0156, 0.0781, 0.6411], ["O", 0.6241, 0.1147, 0.0072], ["Lu", 0.7193, 0.3042, 0.9126], ["O", 0.3739, 0.8844, 0.4467], ["O", 0.4415, 0.8583, 0.686], ["O", 0.7247, 0.968, 0.9539], ["O", 0.3974, 0.9859, 0.869], ["Ga", 0.1921, 0.1393, 0.7402], ["O", 0.7007, 0.1388, 0.8743], ["N", 0.2355, 0.1119, 0.8005], ["O", 0.063, 0.8738, 0.8124], ["O", 0.7689, 0.5731, 0.9435], ["O", 0.0456, 0.58, 0.4682], ["O", 0.8361, 0.758, 0.8746], ["O", 0.8735, 0.8661, 0.4457], ["O", 0.9879, 0.0164, 0.4948], ["O", 0.721, 0.4407, 0.6743], ["Lu", 0.4308, 0.7487, 0.8883], ["O", 0.1624, 0.1865, 0.609], ["O", 0.2744, 0.05, 0.9527], ["O", 0.962, 0.1567, 0.8201], ["N", 0.4197, 0.8748, 0.5953], ["O", 0.5357, 0.7212, 0.9522], ["O", 0.6949, 0.6291, 0.5619], ["O", 0.3803, 0.555, 0.876], ["Ga", 0.5153, 0.2584, 0.776], ["Lu", 0.4079, 0.3832, 0.916], ["Lu", 0.7011, 0.7901, 0.8224], ["Lu", 0.1662, 0.1245, 0.5409], ["Ga", 0.6916, 0.7683, 0.5266], ["Lu", 0.8649, 0.5276, 0.5228], ["O", 0.8891, 0.3558, 0.8783], ["N", 0.6544, 0.0498, 0.6632], ["Ga", 0.2463, 0.9754, 0.9013], ["Lu", 0.9713, 0.8749, 0.5547], ["O", 0.2548, 0.7438, 0.4929], ["O", 0.7499, 0.6817, 0.4786], ["Lu", 0.1415, 0.6096, 0.5302], ["O", 0.9597, 0.1363, 0.569], ["O", 0.063, 0.0254, 0.7275], ["N", 0.1333, 0.2958, 0.7219], ["O", 0.6266, 0.1544, 0.5624], ["Ga", 0.9606, 0.9141, 0.7601], ["Lu", 0.7263, 0.4497, 0.7546], ["N", 0.0882, 0.0269, 0.8864], ["Lu", 0.7949, 0.1021, 0.5324], ["O", 0.5238, 0.7668, 0.5185], ["O", 0.3857, 0.335, 0.4553], ["Lu", 0.5155, 0.4551, 0.6795]]}, "structure_after_r2scan": {"lattice_angstrom": [[10.88, 0.0, 0.0], [0.0, 10.88, 0.0], [0.0, 0.0, 31.004]], "sites_fractional": [["Si", 0.9737, 0.9817, 0.4452], ["Si", 0.2668, 0.2549, 0.4372], ["Si", 0.9868, 0.4891, 0.4369], ["Si", 0.2743, 0.7733, 0.4434], ["Si", 0.4845, 0.9864, 0.4335], ["Si", 0.7805, 0.29, 0.4431], ["Si", 0.4819, 0.4593, 0.4476], ["Si", 0.7816, 0.7563, 0.435], ["Si", 0.1287, 0.3736, 0.3953], ["Si", 0.376, 0.125, 0.3901], ["Si", 0.1244, 0.8769, 0.3999], ["Si", 0.3777, 0.6176, 0.4025], ["Si", 0.6271, 0.3767, 0.3971], ["Si", 0.8772, 0.1319, 0.3992], ["Si", 0.6305, 0.8696, 0.3955], ["Si", 0.8803, 0.6208, 0.3888], ["Si", 0.0018, 0.2487, 0.3524], ["Si", 0.2452, 0.9968, 0.3514], ["Si", 0.0059, 0.7544, 0.3512], ["Si", 0.2523, 0.5025, 0.3531], ["Si", 0.5048, 0.2533, 0.3508], ["Si", 0.7523, 0.0042, 0.3531], ["Si", 0.4993, 0.7442, 0.3537], ["Si", 0.7461, 0.4992, 0.3504], ["Si", 0.125, 0.125, 0.307], ["Si", 0.375, 0.375, 0.307], ["Si", 0.125, 0.625, 0.307], ["Si", 0.375, 0.875, 0.307], ["Si", 0.625, 0.125, 0.307], ["Si", 0.875, 0.375, 0.307], ["Si", 0.625, 0.625, 0.307], ["Si", 0.875, 0.875, 0.307], ["Si", 0.0, 0.0, 0.2632], ["Si", 0.25, 0.25, 0.2632], ["Si", 0.0, 0.5, 0.2632], ["Si", 0.25, 0.75, 0.2632], ["Si", 0.5, 0.0, 0.2632], ["Si", 0.75, 0.25, 0.2632], ["Si", 0.5, 0.5, 0.2632], ["Si", 0.75, 0.75, 0.2632], ["Si", 0.125, 0.375, 0.2193], ["Si", 0.375, 0.125, 0.2193], ["Si", 0.125, 0.875, 0.2193], ["Si", 0.375, 0.625, 0.2193], ["Si", 0.625, 0.375, 0.2193], ["Si", 0.875, 0.125, 0.2193], ["Si", 0.625, 0.875, 0.2193], ["Si", 0.875, 0.625, 0.2193], ["Si", 0.0, 0.25, 0.1755], ["Si", 0.25, 0.0, 0.1755], ["Si", 0.0, 0.75, 0.1755], ["Si", 0.25, 0.5, 0.1755], ["Si", 0.5, 0.25, 0.1755], ["Si", 0.75, 0.0, 0.1755], ["Si", 0.5, 0.75, 0.1755], ["Si", 0.75, 0.5, 0.1755], ["Si", 0.125, 0.125, 0.1316], ["Si", 0.375, 0.375, 0.1316], ["Si", 0.125, 0.625, 0.1316], ["Si", 0.375, 0.875, 0.1316], ["Si", 0.625, 0.125, 0.1316], ["Si", 0.875, 0.375, 0.1316], ["Si", 0.625, 0.625, 0.1316], ["Si", 0.875, 0.875, 0.1316], ["Si", 0.0032, 0.9995, 0.086], ["Si", 0.243, 0.2536, 0.086], ["Si", 0.9979, 0.5008, 0.089], ["Si", 0.246, 0.7551, 0.0882], ["Si", 0.4986, 0.0003, 0.0883], ["Si", 0.7478, 0.2552, 0.0848], ["Si", 0.4982, 0.5009, 0.0868], ["Si", 0.7545, 0.7432, 0.0881], ["Si", 0.1073, 0.3751, 0.0425], ["Si", 0.3738, 0.1296, 0.0442], ["Si", 0.1285, 0.8775, 0.0399], ["Si", 0.3643, 0.6232, 0.046], ["Si", 0.6227, 0.3904, 0.0378], ["Si", 0.8792, 0.1237, 0.0422], ["Si", 0.6225, 0.8607, 0.0472], ["Si", 0.8787, 0.6218, 0.0425], ["Si", 0.96, 0.2759, 0.9953], ["Si", 0.2862, 0.9806, 0.9993], ["Si", 0.0185, 0.7309, 0.9985], ["Si", 0.2184, 0.5208, 0.0029], ["Si", 0.5265, 0.2225, 0.9996], ["Si", 0.7237, 0.0105, 0.0061], ["Si", 0.4782, 0.757, 0.0029], ["Si", 0.7759, 0.4919, 0.9918], ["O", 0.3879, 0.8711, 0.9881], ["N", 0.8347, 0.3543, 0.9768], ["O", 0.1845, 0.9444, 0.5512], ["O", 0.293, 0.4535, 0.9653], ["N", 0.9208, 0.9134, 0.6258], ["O", 0.8373, 0.4465, 0.5863], ["O", 0.022, 0.6234, 0.8749], ["Ga", 0.1495, 0.7821, 0.7736], ["Lu", 0.7414, 0.2488, 0.6847], ["N", 0.6788, 0.7707, 0.6586], ["Lu", 0.8429, 0.5506, 0.8778], ["O", 0.1511, 0.7311, 0.5968], ["Ga", 0.6679, 0.7065, 0.7195], ["O", 0.1637, 0.9487, 0.6464], ["O", 0.7894, 0.9924, 0.7653], ["N", 0.8734, 0.404, 0.4603], ["Ga", 0.3695, 0.0103, 0.8025], ["O", 0.0462, 0.445, 0.5387], ["O", 0.9478, 0.7892, 0.9562], ["Lu", 0.2676, 0.4735, 0.7497], ["Lu", 0.9895, 0.4299, 0.6884], ["Ga", 0.25, 0.874, 0.6025], ["Lu", 0.4934, 0.6003, 0.5513], ["Lu", 0.7718, 0.5904, 0.6273], ["O", 0.038, 0.228, 0.9549], ["Lu", 0.0467, 0.7755, 0.6589], ["O", 0.4847, 0.6985, 0.8285], ["Lu", 0.7495, 0.1586, 0.8072], ["O", 0.7124, 0.2221, 0.484], ["O", 0.5901, 0.8446, 0.8886], ["O", 0.3106, 0.5551, 0.5634], ["O", 0.7784, 0.915, 0.5405], ["O", 0.4542, 0.2831, 0.6363], ["O", 0.5293, 0.4703, 0.4976], ["Lu", 0.5541, 0.0408, 0.9063], ["Lu", 0.5079, 0.1067, 0.6126], ["Ga", 0.2649, 0.2725, 0.8261], ["Lu", 0.7225, 0.7786, 0.9379], ["Ga", 0.8906, 0.661, 0.7321], ["O", 0.238, 0.7294, 0.679], ["O", 0.2266, 0.8007, 0.8934], ["O", 0.1268, 0.4418, 0.6376], ["Lu", 0.6052, 0.9883, 0.7284], ["N", 0.3145, 0.8573, 0.7712], ["N", 0.5288, 0.5933, 0.7372], ["Lu", 0.0024, 0.343, 0.5922], ["Lu", 0.9856, 0.3376, 0.783], ["N", 0.3791, 0.3696, 0.796], ["Ga", 0.7605, 0.9236, 0.6454], ["N", 0.9193, 0.5031, 0.7535], ["N", 0.5237, 0.218, 0.9452], ["O", 0.3266, 0.4624, 0.6857], ["O", 0.604, 0.8199, 0.764], ["Lu", 0.2695, 0.5868, 0.6314], ["Lu", 0.3892, 0.9213, 0.5252], ["Ga", 0.078, 0.0469, 0.8255], ["O", 0.4813, 0.6151, 0.6271], ["O", 0.9571, 0.6959, 0.5433], ["N", 0.5171, 0.0903, 0.7809], ["O", 0.2856, 0.1227, 0.6984], ["Lu", 0.5242, 0.4936, 0.834], ["N", 0.0142, 0.7886, 0.7314], ["O", 0.5817, 0.4233, 0.8932], ["O", 0.8132, 0.2704, 0.7489], ["Lu", 0.0485, 0.2377, 0.8896], ["O", 0.9335, 0.6154, 0.6659], ["Lu", 0.0155, 0.818, 0.8903], ["O", 0.5166, 0.042, 0.4812], ["O", 0.1989, 0.6233, 0.7892], ["O", 0.209, 0.1888, 0.4782], ["Lu", 0.2685, 0.2848, 0.6582], ["O", 0.6379, 0.3362, 0.806], ["Ga", 0.5108, 0.7929, 0.6403], ["O", 0.3782, 0.1224, 0.5491], ["Lu", 0.1838, 0.5535, 0.8526], ["Lu", 0.5139, 0.2191, 0.5117], ["Ga", 0.4476, 0.7322, 0.7682], ["O", 0.2618, 0.264, 0.8855], ["O", 0.1198, 0.3783, 0.8323], ["O", 0.1213, 0.6261, 0.9832], ["O", 0.9242, 0.2654, 0.6576], ["O", 0.7119, 0.5806, 0.8242], ["O", 0.5742, 0.3155, 0.7214], ["Lu", 0.2886, 0.9163, 0.7006], ["Lu", 0.0194, 0.0859, 0.6443], ["O", 0.6277, 0.1206, 0.015], ["Lu", 0.7116, 0.2963, 0.9146], ["O", 0.3746, 0.8895, 0.4484], ["O", 0.4709, 0.8873, 0.6907], ["O", 0.7096, 0.9731, 0.9549], ["O", 0.3859, 0.9946, 0.8654], ["Ga", 0.1678, 0.161, 0.7396], ["O", 0.688, 0.136, 0.8734], ["N", 0.2208, 0.1184, 0.7977], ["O", 0.036, 0.89, 0.8065], ["O", 0.7638, 0.575, 0.9463], ["O", 0.051, 0.5857, 0.4685], ["O", 0.8199, 0.7656, 0.8778], ["O", 0.8746, 0.8685, 0.4472], ["O", 0.9899, 0.0208, 0.4957], ["O", 0.722, 0.4541, 0.6753], ["Lu", 0.4145, 0.7367, 0.894], ["O", 0.1606, 0.2006, 0.6086], ["O", 0.2698, 0.0389, 0.9522], ["O", 0.9502, 0.1642, 0.82], ["N", 0.4221, 0.8948, 0.5997], ["O", 0.5294, 0.7086, 0.9562], ["O", 0.6969, 0.6375, 0.5631], ["O", 0.3645, 0.5446, 0.8801], ["Ga", 0.5033, 0.2622, 0.7735], ["Lu", 0.3975, 0.3672, 0.9195], ["Lu", 0.6726, 0.7744, 0.829], ["Lu", 0.1642, 0.1346, 0.5418], ["Ga", 0.6914, 0.7766, 0.5282], ["Lu", 0.8638, 0.5334, 0.5245], ["O", 0.8745, 0.3571, 0.8782], ["N", 0.6718, 0.0659, 0.6619], ["Ga", 0.2387, 0.9809, 0.8981], ["Lu", 0.977, 0.8785, 0.5558], ["O", 0.2543, 0.7493, 0.4943], ["O", 0.7467, 0.6873, 0.4798], ["Lu", 0.1429, 0.6142, 0.5319], ["O", 0.9592, 0.1495, 0.5695], ["O", 0.0371, 0.0565, 0.7205], ["N", 0.1288, 0.3301, 0.7319], ["O", 0.6284, 0.161, 0.5631], ["Ga", 0.9459, 0.9391, 0.7523], ["Lu", 0.717, 0.4581, 0.7572], ["N", 0.0783, 0.0279, 0.8848], ["Lu", 0.7979, 0.1084, 0.5339], ["O", 0.5224, 0.7771, 0.522], ["O", 0.3867, 0.3388, 0.4556], ["Lu", 0.5177, 0.4606, 0.6772]]}, "definitions": "The barrier for holes is the channel's valence edge less the insulator's, and that for electrons is the insulator's conduction edge less the channel's. By our own rule, the glass's valence edge passes over one filled level for every 20 anions, which in oxides usually puts it 0.2 to 0.7 eV under the highest, and with nitrogen can put it further. Its conduction edge passes over up to as many empty levels that are spread over fewer than ten atoms.", "run_times": ["r²SCAN and HSE06 on the channel's crystal in our DFT code (8 atoms): 26 s on 16 vCPUs (Intel Xeon).", "melt, quench and vibrations of the glass with PET-MAD, 6 runs (111 atoms): 1,173 to 3,582 s each on 4 vCPUs (AMD EPYC, Intel Xeon).", "r²SCAN relaxation of the glass in our DFT code, 6 runs (111 atoms): 244 to 624 s each on 16 vCPUs (AMD EPYC, Intel Xeon).", "levels of the glass in our DFT code, once with HSE06 and twice with dielectric-dependent PBE0, 6 runs (111 atoms): 825 to 2,469 s each on 16 vCPUs (Intel Xeon).", "melt and quench of the insulator on the channel with PET-MAD, 10 runs (221 atoms): 645 to 1,424 s each on 16 vCPUs (AMD EPYC, Intel Xeon).", "r²SCAN relaxation of the stack in our DFT code, 10 runs (221 atoms): 198 to 545 s each on 16 vCPUs (AMD EPYC, Intel Xeon)."]}